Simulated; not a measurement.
{"formula": "LaSn", "space_group": "Cmcm", "property": "shifts of the vibrations at Γ with pressure", "method": {"name": "harmonic modes at Γ, from force constants by perturbation theory in r²SCAN, in cells with 2% less and more volume, with the shape and atoms relaxed", "program": "The DFT code, with our own scripts for the modes and their slopes", "known_error": "In our only test on a metal, Sb, the slope was nearly twice the measured one, while in 14 insulators without moments, half of 62 measured slopes, all under 10 cm⁻¹ per GPa, were met within 0.4."}, "notes": ["A Grüneisen parameter is −d ln ν/d ln V, and a slope is that times the frequency over the bulk modulus, both at zero pressure and 0 K.", "In our tests, two codes' Grüneisen parameters differed by up to 0.15 for lines above 170 cm⁻¹, and mostly by up to 0.4 for those from 90 to 150, and none under 90 was compared. For a line near 90 cm⁻¹ that pressure softens fast, they were −5.9 and −4.4.", "In our tests on 20 non-magnetic metals in r²SCAN, 1.5 times the k-points along each axis changed the highest line's Grüneisen parameter by 3% or less in 18, and by 10 and 14% in the other two.", "The k-points can move a metal's low modes far: in our tests a denser mesh raised one by half in one metal, and made a large imaginary one real in another.", "The values leave out spin–orbit coupling."], "caution": "Some of these results are doubtful; see the notes after them.", "structure": {"cell": {"a": 4.839, "b": 12.006, "c": 4.446}, "sites": [["La", "4c", 0, 0.1361, 0.25], ["Sn", "4c", 0, 0.4136, 0.25]], "relaxed_in": "r²SCAN", "starting_structure": "a calculated one from the Materials Project"}, "values": {"highest_mode_slope_cm-1_per_GPa": 5.0, "highest_mode_gruneisen_parameter": 2.1, "least_gruneisen_parameter_of_modes_from_50_cm-1": 1.2, "modes": [{"frequency_cm-1": 74, "symmetry": "B1g", "allowed_in": "Raman", "gruneisen_parameter": 1.2, "slope_cm-1_per_GPa": 1.5, "kinetic_energy_and_motion": "Sn 58%, La 42%"}, {"frequency_cm-1": 85, "symmetry": "B3g", "allowed_in": "Raman", "gruneisen_parameter": 1.3, "slope_cm-1_per_GPa": 1.8, "kinetic_energy_and_motion": "La 68%, Sn 32%"}, {"frequency_cm-1": 95, "symmetry": "Ag", "allowed_in": "Raman", "gruneisen_parameter": 1.2, "slope_cm-1_per_GPa": 1.9, "kinetic_energy_and_motion": "La 73%, Sn 27%"}, {"frequency_cm-1": 111, "symmetry": "B2u", "allowed_in": "infrared", "gruneisen_parameter": 2.0, "slope_cm-1_per_GPa": 3.7, "kinetic_energy_and_motion": "Sn 54%, La 46%"}, {"frequency_cm-1": 120, "symmetry": "B1u", "allowed_in": "infrared", "gruneisen_parameter": 1.6, "slope_cm-1_per_GPa": 3.2, "kinetic_energy_and_motion": "Sn 54%, La 46%"}, {"frequency_cm-1": 136, "symmetry": "B3g", "allowed_in": "Raman", "gruneisen_parameter": 2.2, "slope_cm-1_per_GPa": 5.0, "kinetic_energy_and_motion": "Sn 68%, La 32%"}, {"frequency_cm-1": 138, "symmetry": "B3u", "allowed_in": "infrared", "gruneisen_parameter": 1.7, "slope_cm-1_per_GPa": 3.9, "kinetic_energy_and_motion": "Sn 54%, La 46%"}, {"frequency_cm-1": 140, "symmetry": "B1g", "allowed_in": "Raman", "gruneisen_parameter": 1.6, "slope_cm-1_per_GPa": 3.9, "kinetic_energy_and_motion": "La 58%, Sn 42%"}, {"frequency_cm-1": 143, "symmetry": "Ag", "allowed_in": "Raman", "gruneisen_parameter": 2.1, "slope_cm-1_per_GPa": 5.0, "kinetic_energy_and_motion": "Sn 73%, La 27%"}], "bulk_modulus_GPa": 59, "percent_change_of_axes_for_1_percent_of_volume": {"a": 0.28, "b": 0.35, "c": 0.37}}, "ground_state": {"method": "r²SCAN", "program": "dft", "energy_above_hull_meV_per_atom": 0, "magnetic_order": "none"}, "notes_on_the_results": {"notes": ["If it's really a metal, free electrons largely hide the infrared lines.", "A separate calculation of its harmonic spectrum, by frozen waves, found no imaginary mode at its own wavevectors."]}, "run_times": {"this_property": ["r²SCAN relaxation in a fixed cell, 8 runs (4 atoms, 1,600 k-points): from 10 s (2 steps) to 20 s (3 steps) on 16 vCPUs (AMD EPYC), summing to 1.8 min.", "r²SCAN DFPT Γ-point phonons with their ground state, 3 runs (4 atoms, 1,600 k-points): 3.8 to 4.5 min each on 16 vCPUs (AMD EPYC), summing to 12 min.", "Together these used 3.7 vCPU-hours."]}}